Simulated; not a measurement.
{"pair": "Pd–I", "atomic_numbers": [46, 53], "series": ["Short-range repulsion between Pd and another atom", "Short-range repulsion between I and another atom"], "about": "The energy of two neutral atoms as they're pushed together, over that of the separate atoms in the same method. It sets how an ion scatters and slows in plasma etching, sputtering and implantation. Each value is that of the lowest electronic state found with the nuclei at rest. A real collision can be too fast to stay in that state, and can eject electrons, and in a solid the neighbours change the last few eV.", "method": "All-electron calculations in PySCF, spin-unrestricted, with scalar relativity (spin-free X2C), Gaussian nuclei, density fitting and no spin–orbit coupling. The basis is Dyall's uncontracted all-electron triple-zeta one, to which we added even-tempered diffuse functions, and d and f functions in its gaps. It has no counterpoise correction. Of the functionals, r²SCAN is the main one, and only ωB97M-V has a term for dispersion.", "search": "At each distance r²SCAN searched the spins and the numbers of filled σ, π, δ and φ orbitals, in the like double-zeta basis, with real orbitals and the symmetry C2v. It moved one electron at a time, tried the neighbouring distances' configurations and orbitals, and tried opposite spins on the two atoms. The other methods ranked up to twelve of its configurations within 2 eV of its lowest, in that basis. Its own lowest few and each of theirs were then run in the triple-zeta basis, where each method gives its lowest. They all start from r²SCAN's orbitals, so they can miss a state that it puts higher or lacks, as where Hartree–Fock would part the two spins further, or slide into another of the same symmetry. No solution's stability was tested, so one may be a saddle point, and too high. For each free atom, up to eight within 2 eV were run in every method. A d-block atom was also run from every high-spin filling of its s and d orbitals, and of their hybrids. Under about 100 eV, Hartree–Fock then made a like search of its own for the pair, and gives the lower of its two results. MP2 and CCSD(T) weren't run on that search's states.", "correlated_methods": "CCSD(T) is unrestricted MP2 in the triple-zeta basis, plus the difference between CCSD(T) and MP2 in the double-zeta one, without its highest empty orbitals. For the pair it's the lowest over the configurations that are lowest in r²SCAN, ωB97M-V or MP2. A run with an amplitude over 0.6 has broken down, and isn't counted, for the pair or for an atom. CCSD(T) also needs the same Hartree–Fock determinant in both bases. So under 100 eV it isn't given where a jump in the difference between their MP2 correlation energies suggests otherwise, as at about 0.2% of points. MP2 and CCSD(T) correlate the outer 33 of the 99 electrons, and are given only at distances where a gap still lies between those and the rest. In MP2 tests of four heavy pairs that freeze shallow shells, that raised the repulsion by up to 4% at 20 to 110 eV, and by up to 16% at a few eV.", "formulas": "ZBL, Kr–C and Molière aren't calculations of this pair. They're the general screened Coulomb formulas that simulators of sputtering and implantation use, with the last two on Firsov's screening length, as in SDTrimSP's manual (Mutzke et al., report IPP 2019-02).", "numerical_checks": "A sample of 89 pairs was searched again, about twice as widely. Atoms with open d shells are the hardest to search, and there is one such atom in 39 of those pairs, and two in 14. Of the sample's 1845 distances, the second search was over 0.05 eV lower at 5 (at worst by 0.08 eV, for Mg–La at 2.2 Å, or 4% of its energy of 2.11 eV), and the first at 4 (at worst by 0.12 eV, for Br–Zr at 2 Å, or 7.1% of its energy of -1.67 eV). At 24 test geometries of 12 pairs, a much finer grid, exact integrals on the same density, and dropping fewer nearly dependent functions each moved r²SCAN's repulsion by at most 0.004 eV, and at most 0.7%.", "lab_check": "This sort of pair hasn't been checked against measurements, which we have only for pairs of noble gases. Pairs of noble gases missed our check against 26 curves of 14 pairs, which were fitted to the scattering of fast beams between 1954 and 1974, and mostly come from one review (Leonas, Sov. Phys. Usp. 15, 266 (1973)). At the middles of those curves, from 0.4 to 78 eV, r²SCAN's closest approach is off by a mean 5.4% (the mark was 5%, the signed mean is +3.7% and the worst 13%), CCSD(T)'s by 5.4% and the ZBL formula's by 9.7%. In its changes between pairs, of a mean 0.61 Å, r²SCAN is off by 21% (the mark was a third), with the right sign in 219 of the 222 over 0.1 Å.", "free_atoms_in_r²SCAN": {"Pd": {"spin": 0, "highest_filled_level_eV": -4.03, "spin_in_other_methods": {"Hartree–Fock": 2}}, "I": {"spin": 1, "highest_filled_level_eV": -7.0}}, "energies_eV": [{"distance_Å": 0.35, "r²SCAN": 9094.4, "LDA": 9068.4, "PBE0": 9088.7, "ωB97M-V": 9094.6, "Hartree–Fock": 9109.5, "ZBL": 9391.9, "Kr–C": 8692.8, "Molière": 9810.4}, {"distance_Å": 0.4, "r²SCAN": 6300.7, "LDA": 6279.8, "PBE0": 6296.9, "ωB97M-V": 6301.8, "Hartree–Fock": 6314.6, "ZBL": 6479.3, "Kr–C": 5957.4, "Molière": 7030.8}, {"distance_Å": 0.45, "r²SCAN": 4566.5, "LDA": 4548.9, "PBE0": 4564.1, "ωB97M-V": 4568.3, "Hartree–Fock": 4581.2, "ZBL": 4596.1, "Kr–C": 4192.1, "Molière": 5147.1}, {"distance_Å": 0.5, "r²SCAN": 3396.1, "LDA": 3380.4, "PBE0": 3394.6, "ωB97M-V": 3398.5, "Hartree–Fock": 3413.7, "ZBL": 3334.6, "Kr–C": 3015.1, "Molière": 3827.5}, {"distance_Å": 0.6, "r²SCAN": 1930.3, "LDA": 1917.0, "PBE0": 1929.1, "ωB97M-V": 1932.5, "Hartree–Fock": 1946.9, "ZBL": 1850.0, "Kr–C": 1643.5, "Molière": 2187.8}, {"distance_Å": 0.7, "r²SCAN": 1115.1, "LDA": 1105.3, "PBE0": 1114.9, "ωB97M-V": 1117.8, "Hartree–Fock": 1129.1, "ZBL": 1081.8, "Kr–C": 944.7, "Molière": 1289.7}, {"distance_Å": 0.8, "r²SCAN": 677.2, "LDA": 670.2, "PBE0": 677.3, "ωB97M-V": 679.6, "Hartree–Fock": 687.9, "ZBL": 657.9, "Kr–C": 564.3, "Molière": 776.8}, {"distance_Å": 0.9, "r²SCAN": 429.4, "LDA": 424.0, "PBE0": 429.6, "ωB97M-V": 431.5, "Hartree–Fock": 437.6, "ZBL": 412.7, "Kr–C": 346.7, "Molière": 475.4}, {"distance_Å": 1.0, "r²SCAN": 274.8, "LDA": 270.3, "PBE0": 275.2, "ωB97M-V": 276.9, "Hartree–Fock": 282.6, "MP2": 275.6, "CCSD(T)": 277.3, "ZBL": 265.7, "Kr–C": 217.4, "Molière": 294.6}, {"distance_Å": 1.1, "r²SCAN": 174.5, "LDA": 171.0, "PBE0": 174.9, "ωB97M-V": 176.2, "Hartree–Fock": 180.5, "MP2": 174.8, "CCSD(T)": 176.1, "ZBL": 174.9, "Kr–C": 138.5, "Molière": 184.4}, {"distance_Å": 1.2, "r²SCAN": 110.7, "LDA": 107.9, "PBE0": 111.0, "ωB97M-V": 112.1, "Hartree–Fock": 115.1, "MP2": 110.6, "CCSD(T)": 111.6, "ZBL": 117.5, "Kr–C": 89.25, "Molière": 116.4}, {"distance_Å": 1.3, "r²SCAN": 70.38, "LDA": 68.22, "PBE0": 70.68, "ωB97M-V": 71.53, "Hartree–Fock": 73.83, "MP2": 70.2, "CCSD(T)": 70.98, "ZBL": 80.42, "Kr–C": 58.07, "Molière": 74.0}, {"distance_Å": 1.4, "r²SCAN": 44.36, "LDA": 42.44, "PBE0": 44.75, "ωB97M-V": 45.62, "Hartree–Fock": 47.66, "MP2": 43.88, "CCSD(T)": 44.79, "ZBL": 55.96, "Kr–C": 38.06, "Molière": 47.32}, {"distance_Å": 1.5, "r²SCAN": 27.53, "LDA": 25.89, "PBE0": 27.93, "ωB97M-V": 28.69, "Hartree–Fock": 30.72, "MP2": 27.05, "CCSD(T)": 27.87, "ZBL": 39.54, "Kr–C": 25.09, "Molière": 30.41}, {"distance_Å": 1.6, "r²SCAN": 16.62, "LDA": 15.19, "PBE0": 17.03, "ωB97M-V": 17.7, "Hartree–Fock": 19.58, "MP2": 16.18, "CCSD(T)": 16.93, "ZBL": 28.32, "Kr–C": 16.63, "Molière": 19.63}, {"distance_Å": 1.8, "r²SCAN": 4.856, "LDA": 3.739, "PBE0": 5.278, "ωB97M-V": 5.82, "Hartree–Fock": 7.459, "MP2": 4.637, "CCSD(T)": 5.189, "ZBL": 15.06, "Kr–C": 7.396, "Molière": 8.276}, {"distance_Å": 2.0, "r²SCAN": -0.064, "LDA": -0.95, "PBE0": 0.347, "ωB97M-V": 0.803, "Hartree–Fock": 2.101, "MP2": 0.3, "CCSD(T)": 0.345, "ZBL": 8.326, "Kr–C": 3.332, "Molière": 3.532}, {"distance_Å": 2.2, "r²SCAN": -1.951, "LDA": -2.646, "PBE0": -1.561, "ωB97M-V": -1.18, "Hartree–Fock": -0.482, "MP2": -1.298, "CCSD(T)": -1.494, "ZBL": 4.744, "Kr–C": 1.517, "Molière": 1.523}], "closest_approach": {"about": "The turning point of a head-on collision with that energy in the centre-of-mass frame, by interpolating each method's energies.", "values": [{"energy_eV": 1, "distance_Å": {"r²SCAN": 1.937, "LDA": 1.893, "PBE0": 1.96, "ωB97M-V": 1.987, "Hartree–Fock": 2.06, "MP2": 1.951, "CCSD(T)": 1.959, "ZBL": 2.794, "Kr–C": 2.307, "Molière": 2.301}, "formulas'_errors_in_%_of_r²SCAN's_distance": {"ZBL": 44.2, "Kr–C": 19.1, "Molière": 18.7}, "of_the_methods_but_Hartree–Fock": {"spread_in_%_of_r²SCAN's_distance": 4.9, "against_ZBL": "all stop the atoms closer together"}}, {"energy_eV": 3, "distance_Å": {"r²SCAN": 1.856, "LDA": 1.822, "PBE0": 1.871, "ωB97M-V": 1.89, "Hartree–Fock": 1.957, "MP2": 1.855, "CCSD(T)": 1.869, "ZBL": 2.369, "Kr–C": 2.027, "Molière": 2.039}, "formulas'_errors_in_%_of_r²SCAN's_distance": {"ZBL": 27.6, "Kr–C": 9.2, "Molière": 9.8}, "of_the_methods_but_Hartree–Fock": {"spread_in_%_of_r²SCAN's_distance": 3.7, "against_ZBL": "all stop the atoms closer together"}}, {"energy_eV": 10, "distance_Å": {"r²SCAN": 1.691, "LDA": 1.67, "PBE0": 1.698, "ωB97M-V": 1.709, "Hartree–Fock": 1.743, "MP2": 1.684, "CCSD(T)": 1.696, "ZBL": 1.937, "Kr–C": 1.725, "Molière": 1.756}, "formulas'_errors_in_%_of_r²SCAN's_distance": {"ZBL": 14.6, "Kr–C": 2.0, "Molière": 3.9}, "of_the_methods_but_Hartree–Fock": {"spread_in_%_of_r²SCAN's_distance": 2.3, "against_ZBL": "all stop the atoms closer together"}}, {"energy_eV": 30, "distance_Å": {"r²SCAN": 1.482, "LDA": 1.471, "PBE0": 1.485, "ωB97M-V": 1.491, "Hartree–Fock": 1.505, "MP2": 1.479, "CCSD(T)": 1.485, "ZBL": 1.582, "Kr–C": 1.457, "Molière": 1.503}, "formulas'_errors_in_%_of_r²SCAN's_distance": {"ZBL": 6.8, "Kr–C": -1.7, "Molière": 1.4}, "of_the_methods_but_Hartree–Fock": {"spread_in_%_of_r²SCAN's_distance": 1.3, "against_ZBL": "all stop the atoms closer together"}}, {"energy_eV": 100, "distance_Å": {"r²SCAN": 1.222, "LDA": 1.217, "PBE0": 1.223, "ωB97M-V": 1.225, "Hartree–Fock": 1.232, "MP2": 1.222, "CCSD(T)": 1.224, "ZBL": 1.242, "Kr–C": 1.174, "Molière": 1.233}, "formulas'_errors_in_%_of_r²SCAN's_distance": {"ZBL": 1.6, "Kr–C": -4.0, "Molière": 0.9}, "of_the_methods_but_Hartree–Fock": {"spread_in_%_of_r²SCAN's_distance": 0.7, "against_ZBL": "all stop the atoms closer together"}}, {"energy_eV": 300, "distance_Å": {"r²SCAN": 0.98, "LDA": 0.977, "PBE0": 0.981, "ωB97M-V": 0.982, "Hartree–Fock": 0.986, "ZBL": 0.972, "Kr–C": 0.931, "Molière": 0.996}, "formulas'_errors_in_%_of_r²SCAN's_distance": {"ZBL": -0.9, "Kr–C": -5.1, "Molière": 1.6}, "of_the_methods_but_Hartree–Fock": {"spread_in_%_of_r²SCAN's_distance": 0.5, "against_ZBL": "all stop the atoms farther apart"}}, {"energy_eV": 1000, "distance_Å": {"r²SCAN": 0.721, "LDA": 0.719, "PBE0": 0.721, "ωB97M-V": 0.722, "Hartree–Fock": 0.724, "ZBL": 0.715, "Kr–C": 0.689, "Molière": 0.75}, "formulas'_errors_in_%_of_r²SCAN's_distance": {"ZBL": -0.8, "Kr–C": -4.4, "Molière": 4.0}, "of_the_methods_but_Hartree–Fock": {"spread_in_%_of_r²SCAN's_distance": 0.3, "against_ZBL": "all stop the atoms farther apart"}}, {"energy_eV": 3000, "distance_Å": {"r²SCAN": 0.521, "LDA": 0.52, "PBE0": 0.521, "ωB97M-V": 0.522, "Hartree–Fock": 0.522, "ZBL": 0.517, "Kr–C": 0.501, "Molière": 0.543}, "formulas'_errors_in_%_of_r²SCAN's_distance": {"ZBL": -0.8, "Kr–C": -3.9, "Molière": 4.1}, "of_the_methods_but_Hartree–Fock": {"spread_in_%_of_r²SCAN's_distance": 0.2, "against_ZBL": "all stop the atoms farther apart"}}]}, "momentum_transfer_cross_section": {"about": "The classical scattering integral of 1 − cos θ over the impact area, at that energy in the centre-of-mass frame, by our own quadrature. A calculated curve counts only where it's positive, so the pair's attraction is left out. The nuclear stopping is the energy that the moving atom loses to one at rest, integrated over the impact area, and so is that area times half its loss in a head-on collision. It's for the elements' mean masses, and leaves out electronic stopping.", "values": [{"energy_eV": 100, "area_Å²": {"r²SCAN": 5.33, "LDA": 5.28, "PBE0": 5.34, "ωB97M-V": 5.36, "Hartree–Fock": 5.41, "MP2": 5.32, "CCSD(T)": 5.35, "ZBL": 5.59, "Kr–C": 4.93, "Molière": 5.37}, "formulas'_errors_in_%_of_r²SCAN's_area": {"ZBL": 4.9, "Kr–C": -7.5, "Molière": 0.7}, "nuclear_stopping": {"Pd on I": {"energy_in_the_laboratory_eV": 184, "eV_Å²": {"r²SCAN": 487.0, "ZBL": 510.0}}, "I on Pd": {"energy_in_the_laboratory_eV": 219, "eV_Å²": {"r²SCAN": 580.0, "ZBL": 608.0}}}}, {"energy_eV": 300, "area_Å²": {"r²SCAN": 3.53, "LDA": 3.51, "PBE0": 3.54, "ωB97M-V": 3.54, "Hartree–Fock": 3.57, "ZBL": 3.49, "Kr–C": 3.19, "Molière": 3.6}, "formulas'_errors_in_%_of_r²SCAN's_area": {"ZBL": -1.2, "Kr–C": -9.9, "Molière": 1.8}, "nuclear_stopping": {"Pd on I": {"energy_in_the_laboratory_eV": 552, "eV_Å²": {"r²SCAN": 967.0, "ZBL": 956.0}}, "I on Pd": {"energy_in_the_laboratory_eV": 658, "eV_Å²": {"r²SCAN": 1150.0, "ZBL": 1140.0}}}}, {"energy_eV": 1000, "area_Å²": {"r²SCAN": 2.0, "LDA": 1.99, "PBE0": 2.0, "ωB97M-V": 2.0, "Hartree–Fock": 2.02, "ZBL": 1.95, "Kr–C": 1.81, "Molière": 2.12}, "formulas'_errors_in_%_of_r²SCAN's_area": {"ZBL": -2.4, "Kr–C": -9.5, "Molière": 6.2}, "nuclear_stopping": {"Pd on I": {"energy_in_the_laboratory_eV": 1839, "eV_Å²": {"r²SCAN": 1830.0, "ZBL": 1780.0}}, "I on Pd": {"energy_in_the_laboratory_eV": 2192, "eV_Å²": {"r²SCAN": 2180.0, "ZBL": 2130.0}}}}, {"energy_eV": 3000, "area_Å²": {"r²SCAN": 1.09, "LDA": 1.08, "PBE0": 1.09, "ωB97M-V": 1.09, "Hartree–Fock": 1.09, "ZBL": 1.06, "Kr–C": 0.993, "Molière": 1.18}, "formulas'_errors_in_%_of_r²SCAN's_area": {"ZBL": -2.4, "Kr–C": -8.8, "Molière": 8.2}, "nuclear_stopping": {"Pd on I": {"energy_in_the_laboratory_eV": 5516, "eV_Å²": {"r²SCAN": 2980.0, "ZBL": 2910.0}}, "I on Pd": {"energy_in_the_laboratory_eV": 6577, "eV_Å²": {"r²SCAN": 3550.0, "ZBL": 3470.0}}}}]}, "electronic_states": {"about": "In r²SCAN. The screening is the energy as a share of the bare nuclei's repulsion. The spin is the excess of electrons with one spin over those with the other, or 2S. Where S² is well over S(S + 1), the determinant mixes several spin states, and its spin needn't be the true ground state's. Other methods' spins are given where their lowest configuration's differs. A dipole is positive if the second atom's end is. The next configuration's energy is over the lowest's, and is given only where one that was run lies within 1 eV. It has to differ in its numbers of σ, π, δ or φ electrons, or of doubly filled orbitals.", "values": [{"distance_Å": 0.35, "screening": 0.0907, "electrons": "36 σ, 39 π, 20 δ, 4 φ", "spin": 1, "S²": 0.76, "highest_filled_level_eV": -4.28, "dipole_D": -3.02, "spin_in_other_methods": {"Hartree–Fock": 3}, "next_configuration_eV": 0.15, "starts_tried": 15}, {"distance_Å": 0.4, "screening": 0.0718, "electrons": "37 σ, 38 π, 20 δ, 4 φ", "spin": 3, "S²": 3.76, "highest_filled_level_eV": -4.62, "dipole_D": -0.6, "spin_in_other_methods": {"LDA": 1, "ωB97M-V": 1}, "next_configuration_eV": 0.02, "starts_tried": 12}, {"distance_Å": 0.45, "screening": 0.0585, "electrons": "36 σ, 39 π, 20 δ, 4 φ", "spin": 1, "S²": 0.76, "highest_filled_level_eV": -4.42, "dipole_D": -3.81, "spin_in_other_methods": {"Hartree–Fock": 3}, "next_configuration_eV": 0.29, "starts_tried": 14}, {"distance_Å": 0.5, "screening": 0.0484, "electrons": "36 σ, 40 π, 20 δ, 3 φ", "spin": 1, "S²": 0.75, "highest_filled_level_eV": -3.98, "dipole_D": -3.84, "starts_tried": 23}, {"distance_Å": 0.6, "screening": 0.033, "electrons": "38 σ, 40 π, 20 δ, 1 φ", "spin": 1, "S²": 0.75, "highest_filled_level_eV": -3.64, "dipole_D": 2.17, "spin_in_other_methods": {"Hartree–Fock": 3}, "next_configuration_eV": 0.64, "starts_tried": 22}, {"distance_Å": 0.7, "screening": 0.0222, "electrons": "38 σ, 44 π, 17 δ", "spin": 1, "S²": 0.76, "highest_filled_level_eV": -2.8, "dipole_D": 1.11, "next_configuration_eV": 0.42, "starts_tried": 23}, {"distance_Å": 0.8, "screening": 0.0154, "electrons": "39 σ, 44 π, 16 δ", "spin": 1, "S²": 0.76, "highest_filled_level_eV": -1.7, "dipole_D": 1.54, "next_configuration_eV": 0.09, "starts_tried": 10}, {"distance_Å": 0.9, "screening": 0.011, "electrons": "39 σ, 44 π, 16 δ", "spin": 1, "S²": 0.75, "highest_filled_level_eV": -1.7, "dipole_D": -4.48, "starts_tried": 8}, {"distance_Å": 1.0, "screening": 0.00783, "electrons": "39 σ, 44 π, 16 δ", "spin": 1, "S²": 0.75, "highest_filled_level_eV": -3.78, "dipole_D": 1.6, "starts_tried": 6}, {"distance_Å": 1.1, "screening": 0.00547, "electrons": "39 σ, 44 π, 16 δ", "spin": 1, "S²": 0.75, "highest_filled_level_eV": -5.25, "dipole_D": 0.88, "starts_tried": 6}, {"distance_Å": 1.2, "screening": 0.00378, "electrons": "39 σ, 44 π, 16 δ", "spin": 1, "S²": 0.76, "highest_filled_level_eV": -5.84, "dipole_D": -0.05, "starts_tried": 6}, {"distance_Å": 1.3, "screening": 0.00261, "electrons": "39 σ, 44 π, 16 δ", "spin": 1, "S²": 0.76, "highest_filled_level_eV": -5.76, "dipole_D": -0.86, "next_configuration_eV": 0.22, "starts_tried": 6}, {"distance_Å": 1.4, "screening": 0.00177, "electrons": "40 σ, 43 π, 16 δ", "spin": 1, "S²": 0.75, "highest_filled_level_eV": -5.56, "dipole_D": -0.99, "next_configuration_eV": 0.43, "starts_tried": 6}, {"distance_Å": 1.5, "screening": 0.00118, "electrons": "40 σ, 43 π, 16 δ", "spin": 1, "S²": 0.75, "highest_filled_level_eV": -5.4, "dipole_D": -1.36, "next_configuration_eV": 0.76, "starts_tried": 10}, {"distance_Å": 1.6, "screening": 0.000757, "electrons": "40 σ, 43 π, 16 δ", "spin": 1, "S²": 0.75, "highest_filled_level_eV": -5.33, "dipole_D": -1.57, "next_configuration_eV": 0.87, "starts_tried": 10}, {"distance_Å": 1.8, "screening": 0.000249, "electrons": "40 σ, 43 π, 16 δ", "spin": 1, "S²": 0.76, "highest_filled_level_eV": -5.32, "dipole_D": -1.78, "next_configuration_eV": 0.7, "starts_tried": 12}, {"distance_Å": 2.0, "screening": -3.65e-06, "electrons": "40 σ, 43 π, 16 δ", "spin": 1, "S²": 0.76, "highest_filled_level_eV": -5.39, "dipole_D": -1.97, "next_configuration_eV": 0.4, "starts_tried": 13}, {"distance_Å": 2.2, "screening": -0.000122, "electrons": "40 σ, 43 π, 16 δ", "spin": 1, "S²": 0.76, "highest_filled_level_eV": -5.5, "dipole_D": -2.3, "next_configuration_eV": 0.14, "starts_tried": 16}]}, "convergence_with_the_basis": [{"distance_Å": 0.5, "r²SCAN_eV": {"double_zeta": 3436.5, "triple_zeta": 3396.1, "quadruple_zeta": 3374.6}, "triple_over_quadruple_in_%": 0.6}, {"distance_Å": 1.0, "r²SCAN_eV": {"double_zeta": 279.7, "triple_zeta": 274.8, "quadruple_zeta": 273.7}, "triple_over_quadruple_in_%": 0.4}, {"distance_Å": 1.5, "r²SCAN_eV": {"double_zeta": 28.2, "triple_zeta": 27.53, "quadruple_zeta": 27.35}, "triple_over_quadruple_in_%": 0.6}, {"distance_Å": 1.8, "r²SCAN_eV": {"double_zeta": 5.105, "triple_zeta": 4.856, "quadruple_zeta": 4.772}, "triple_over_quadruple_in_%": 1.7}], "against_VASP": {"about": "How close VASP's PAW files can come. These are other runs than those above: r²SCAN without spin and with Fermi smearing of 0.3 eV, for the pair and its atoms, so that both codes treat spin and occupations alike. The values are free energies. VASP had its PBE-made files, a cubic box of 11 Å and the stated cutoff. Its error is against PySCF with all electrons, and includes those of its frozen cores, its overlapping spheres, its cutoff and its box, and that of PySCF's basis. The box's reached 3.5% in tests with Cs, at 3 eV. VASP's error is given as a percentage only where the all-electron repulsion is over 3 eV. A null is a run that didn't converge or finish, as VASP's may not where its spheres overlap far.", "values": [{"distance_Å": 1.1, "all_electrons_eV": 175.2, "VASP_eV": {"Pd and I at 400 eV": 65.38, "Pd_pv and I at 400 eV": 77.9, "Pd_sv_GW and I_sv_GW at 900 eV": 173.8}, "error_in_%": {"Pd and I at 400 eV": -62.7, "Pd_pv and I at 400 eV": -55.5, "Pd_sv_GW and I_sv_GW at 900 eV": -0.8}}, {"distance_Å": 1.2, "all_electrons_eV": 111.2, "VASP_eV": {"Pd and I at 400 eV": 49.77, "Pd_pv and I at 400 eV": 57.77, "Pd_sv_GW and I_sv_GW at 900 eV": 112.0}, "error_in_%": {"Pd and I at 400 eV": -55.2, "Pd_pv and I at 400 eV": -48.1, "Pd_sv_GW and I_sv_GW at 900 eV": 0.7}}, {"distance_Å": 1.3, "all_electrons_eV": 70.63, "VASP_eV": {"Pd and I at 400 eV": 38.72, "Pd_pv and I at 400 eV": 43.56, "Pd_sv_GW and I_sv_GW at 900 eV": 72.2}, "error_in_%": {"Pd and I at 400 eV": -45.2, "Pd_pv and I at 400 eV": -38.3, "Pd_sv_GW and I_sv_GW at 900 eV": 2.2}}, {"distance_Å": 1.4, "all_electrons_eV": 44.59, "VASP_eV": {"Pd and I at 400 eV": 29.71, "Pd_pv and I at 400 eV": 32.3, "Pd_sv_GW and I_sv_GW at 900 eV": 45.64}, "error_in_%": {"Pd and I at 400 eV": -33.4, "Pd_pv and I at 400 eV": -27.6, "Pd_sv_GW and I_sv_GW at 900 eV": 2.4}}, {"distance_Å": 1.5, "all_electrons_eV": 27.78, "VASP_eV": {"Pd and I at 400 eV": 21.48, "Pd_pv and I at 400 eV": 22.71, "Pd_sv_GW and I_sv_GW at 900 eV": 28.16}, "error_in_%": {"Pd and I at 400 eV": -22.7, "Pd_pv and I at 400 eV": -18.2, "Pd_sv_GW and I_sv_GW at 900 eV": 1.4}}, {"distance_Å": 1.6, "all_electrons_eV": 16.87, "VASP_eV": {"Pd and I at 400 eV": 14.28, "Pd_pv and I at 400 eV": 14.91, "Pd_sv_GW and I_sv_GW at 900 eV": 16.91}, "error_in_%": {"Pd and I at 400 eV": -15.3, "Pd_pv and I at 400 eV": -11.6, "Pd_sv_GW and I_sv_GW at 900 eV": 0.2}}, {"distance_Å": 1.8, "all_electrons_eV": 5.09, "VASP_eV": {"Pd and I at 400 eV": 4.568, "Pd_pv and I at 400 eV": 4.76, "Pd_sv_GW and I_sv_GW at 900 eV": 5.016}, "error_in_%": {"Pd and I at 400 eV": -10.3, "Pd_pv and I at 400 eV": -6.5, "Pd_sv_GW and I_sv_GW at 900 eV": -1.5}}, {"distance_Å": 2.0, "all_electrons_eV": 0.124, "VASP_eV": {"Pd and I at 400 eV": -0.055, "Pd_pv and I at 400 eV": -0.003, "Pd_sv_GW and I_sv_GW at 900 eV": 0.075}}, {"distance_Å": 2.2, "all_electrons_eV": -1.82, "VASP_eV": {"Pd and I at 400 eV": -1.912, "Pd_pv and I at 400 eV": -1.881, "Pd_sv_GW and I_sv_GW at 900 eV": -1.846}}, {"distance_Å": 2.4, "all_electrons_eV": -2.412, "VASP_eV": {"Pd and I at 400 eV": -2.467, "Pd_pv and I at 400 eV": -2.438, "Pd_sv_GW and I_sv_GW at 900 eV": -2.423}}]}, "run_times": ["a free atom's levels in PySCF, in r²SCAN and then Hartree–Fock, to choose its frozen core, 2 runs (1 atoms): 4 to 10 s each on 16 vCPUs (AMD EPYC).", "all-electron runs of a free atom in PySCF: a search of its configurations in r²SCAN, and then LDA, PBE0, ωB97M-V, Hartree–Fock, MP2 and CCSD(T), 2 runs (1 atoms): 57 to 75 s each on 16 vCPUs (AMD EPYC).", "all-electron runs of the pair at each distance in PySCF: a search of its configurations in r²SCAN, and then LDA, PBE0, ωB97M-V, Hartree–Fock, MP2 and CCSD(T) (2 atoms): 3,840 s on 32 vCPUs (AMD EPYC).", "a search of the pair's configurations, in all-electron Hartree–Fock in PySCF (2 atoms): 2,067 s on 16 vCPUs (Intel Xeon).", "all-electron runs of a free atom in PySCF, from each high-spin filling of its s and d orbitals: r²SCAN, LDA, PBE0, ωB97M-V, Hartree–Fock, MP2 and CCSD(T) (1 atoms): 77 s on 16 vCPUs (AMD EPYC).", "all-electron r²SCAN single points without spin in PySCF, of the pair and its atoms (2 atoms): 188 s on 16 vCPUs (AMD EPYC)."]}